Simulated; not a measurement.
{"formula": "C8H6O5Zn", "space_group": "Pca2_1", "property": "orbital make-up of the electronic states", "method": {"name": "r²SCAN+rVV10, with Löwdin's projections of the states", "program": "our DFT code", "known_error": "In our tests on 61 crystals, our DFT code and VASP agreed within 0.05 eV on a centre and 1 point on a share nine times in ten, but another choice of orbitals often changes a share by 10 to 60% of itself, and typically moves a centre by 0.1 eV, or by 0.3 for an early metal's d and 0.7 for a metal's p."}, "notes": ["Our DFT code projects the states on free atoms' orbitals, made orthogonal by Löwdin's method, and our own script averages over energy, so counts and shares are approximate.", "A shell's centre is the mean energy of the middle 80% of its filled states, over all its element's atoms, and its marks are the means around their 10% and 90% points. Its count includes its share of the bonds, so a formally empty shell has one too.", "What a shell has below the lowest energy that is counted, as in the 2s bands of N, O and F, is left out, so its count can be short.", "In our tests against measurement (in arXiv:1505.05245 and arXiv:2007.11150), r²SCAN put the d states of Zn and Cd 1.6 to 3.2 eV too high.", "Energies are from the valence-band top, and states are counted down to −12 eV, or −17 for Zn 3d. A shell may have gaps between its marks, so its centre is a mean and needn't be a level. Weight in a distant band can pull a mark far out, and the centre too.", "The shares of the highest filled and the lowest empty state are means over any states that are degenerate with them. Those within 0.3 eV can differ, since a flatter band nearby can outweigh that state.", "The rest of the states lies in shells that aren't named, such as most elements' outer s, or in no orbital, as between the atoms. Most metals' empty p shells aren't projected on, so their neighbours' counts and shares take in part of that weight.", "The remaining notes are on the crystal's structure and ground state.", "The gap in r²SCAN+rVV10 is typically 20 to 30% too narrow, by our tests."], "structure": {"cell": {"a": 8.279, "b": 5.947, "c": 16.781}, "sites": [["Zn", "4a", 0.1414, 0.0962, -0.0004], ["H", "4a", -0.0015, 0.4526, 0.4053], ["H", "4a", 0.0419, 0.595, 0.6514], ["H", "4a", 0.0809, 0.76, 0.7859], ["H", "4a", 0.1391, 0.3834, 0.5274], ["H", "4a", 0.1686, 0.9915, 0.2573], ["H", "4a", 0.19, 0.5132, 0.0251], ["C", "4a", 0.0082, 0.5009, 0.7042], ["C", "4a", 0.0149, 0.5259, 0.3468], ["C", "4a", 0.0299, 0.5937, 0.7792], ["C", "4a", 0.0594, 0.7132, 0.1963], ["C", "4a", 0.083, 0.8139, 0.1164], ["C", "4a", 0.0886, 0.7358, 0.339], ["C", "4a", 0.1105, 0.8294, 0.2638], ["C", "4a", 0.1558, 0.8524, 0.4097], ["O", "4a", 0.0498, 0.7017, 0.0542], ["O", "4a", 0.088, 0.8412, 0.4774], ["O", "4a", 0.1386, 0.0124, 0.1121], ["O", "4a", 0.213, 0.9582, 0.9003], ["O", "4a", 0.2539, 0.3899, 0.0019]], "relaxed_in": "r²SCAN+rVV10", "starting_structure": "a measured one from the Crystallography Open Database"}, "values": {"filled_shells": {"Zn 3d": {"electrons_per_atom": 9.9, "centre_eV": -4.08, "lower_mark_eV": -5.7, "upper_mark_eV": -2.2}, "H 1s": {"electrons_per_atom": 0.6, "centre_eV": -5.57, "lower_mark_eV": -9.2, "upper_mark_eV": -2.5}, "C 2p": {"electrons_per_atom": 2.6, "centre_eV": -4.31, "lower_mark_eV": -9.2, "upper_mark_eV": -0.4}, "O 2p": {"electrons_per_atom": 4.8, "centre_eV": -3.4, "lower_mark_eV": -7.5, "upper_mark_eV": -0.6}}, "shares_within_0.3_eV_of_the_valence_band_top_percent": {"C 2p": 74, "O 2p": 23, "Zn 3d": 2, "the rest": 1}, "shares_within_0.3_eV_of_the_conduction_band_bottom_percent": {"C 2p": 78, "O 2p": 17, "H 1s": 1, "the rest": 4}, "shares_of_the_highest_filled_state_percent": {"C 2p": 74, "O 2p": 23, "Zn 3d": 3, "the rest": 1}, "shares_of_the_lowest_empty_state_percent": {"C 2p": 77, "O 2p": 15, "H 1s": 2, "the rest": 5}}, "ground_state": {"method": "r²SCAN+rVV10", "program": "our DFT code", "energy_above_hull_meV_per_atom": 151, "magnetic_order": "none"}, "run_times": {"this_property": ["Our DFT code, r²SCAN+rVV10 single point with density of states (80 atoms, 45 k-points, 280-point k-mesh for the density of states): 5.1 min on 16 vCPUs (AMD EPYC)."]}}